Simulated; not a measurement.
{"formula": "Ba5AgZn2", "space_group": "I4/mcm", "property": "Bader charges", "method": {"name": "r²SCAN, with Bader's analysis of the density", "program": "our DFT code", "known_error": "In our tests on over 100 crystals, our DFT code's and VASP's mean charges of an element differed by 0.01 e in the median, and by about 0.3 e at most, in perchlorates, where our DFT code's match a calculation with all the electrons."}, "notes": ["Sites are numbered by element in the order of the structure's list, and are given only where an element's atoms differ by 0.05 e or more.", "A Bader charge is not an oxidation state: in a salt it's usually smaller, and in an alloy it also counts how the atoms share the space.", "Our own script averages the atoms' charges, and gives any maximum of the density on a bond between two like atoms of a non-metal or metalloid to those atoms.", "Electrons between the atoms, as in an electride, count as an atom's unless the density has a maximum there."], "caution": "The crystal's structure or ground state is in some doubt; see the notes after the results.", "values": {"mean_charges_e": {"Ba": 0.86, "Ag": -1.79, "Zn": -1.23}, "charges_of_unlike_sites_e": {"Ba1": 0.81, "Ba2": 0.87}, "mean_basin_volumes_Å3": {"Ba": 38.6, "Ag": 53.1, "Zn": 39.0}, "electrons_outside_the_atoms_per_formula_unit": 0.07}, "structure": {"cell": {"a": 8.372, "c": 18.606}, "sites": [["Ba", "4c", 0, 0, 0], ["Ba", "16l", 0.1811, 0.6811, 0.1466], ["Ag", "4a", 0, 0, 0.25], ["Zn", "8h", 0.3962, 0.8962, 0]], "relaxed_in": "r²SCAN", "starting_structure": "a calculated one from the Alexandria database"}, "ground_state": {"method": "r²SCAN", "program": "our DFT code", "energy_above_hull_meV_per_atom": 42, "magnetic_order": "ferromagnetic", "kind_of_order_is_decided_in_this_method": false}, "notes_on_the_results": {"notes": ["The density has maxima away from the nuclei, whose 0.07 electrons per formula unit belong to no atom.", "The remaining notes are on the crystal's structure and ground state.", "The magnetic order is undecided, since a rougher run with opposed spins, which are slight within the atomic spheres, ended near or below parallel spins and wasn't followed up. DFT often gives a metal weak moments that the real one lacks, so this one's may not be real."]}, "run_times": {"this_property": ["Our DFT code, r²SCAN single point with Bader charges (16 atoms, 147 k-points, spin-polarised): 44 s on 16 vCPUs (AMD EPYC)."]}}